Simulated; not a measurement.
{"formula": "Ca2SiSe4", "space_group": "Ama2", "property": "relaxed structure and formation energy", "method": {"name": "r²SCAN+rVV10", "program": "dft"}, "notes": ["A learned potential took the relaxation's first steps, and DFT finished it. No distortion of lower symmetry was looked for, except any that an order of spins or orbitals brings, so the crystal may be unstable against one.", "The hull is built from a list of measured and predicted phases of these elements, in the same method. Most of those were relaxed by a learned potential and then loosely by DFT, which in a few left the potential's cell as it was.", "A label such as Ca1 counts that element's sites, in the structure's order.", "The formation energy is relative to fcc Ca, diamond Si and trigonal Se.", "The gap in r²SCAN+rVV10 is typically 20 to 30% too narrow, by our tests."], "structure": {"cell": {"a": 9.858, "b": 10.199, "c": 7.123}, "sites": [["Ca", "4a", 0, 0, 0], ["Ca", "4b", 0.25, 0.1943, 0.4416], ["Si", "4b", 0.25, 0.2704, 0.958], ["Se", "4b", 0.25, 0.0742, 0.802], ["Se", "4b", 0.25, 0.4324, 0.7368], ["Se", "8c", 0.0618, 0.2766, 0.1411]], "relaxed_in": "r²SCAN+rVV10", "before_relaxation": {"source": "a calculated one from the Alexandria database", "space_group": "Ama2", "cell": {"a": 10.008, "b": 10.368, "c": 7.18}, "sites": [["Ca", "4a", 0, 0, 0], ["Ca", "4b", 0.25, 0.192, 0.4382], ["Si", "4b", 0.25, 0.2679, 0.9551], ["Se", "4b", 0.25, 0.0727, 0.7993], ["Se", "4b", 0.25, 0.429, 0.7329], ["Se", "8c", 0.0633, 0.2724, 0.1398]]}}, "values": {"formation_energy_eV_per_atom": -1.526, "energy_above_hull_meV_per_atom": 26, "cohesive_energy_eV_per_atom": 4.39, "band_gap_eV": 2.71, "gap_is_direct": true, "least_direct_gap_eV": 2.71, "density_g_per_cm3": 3.93, "volume_Å3_per_atom": 25.58, "magnetic_order": "none", "dimensions_of_bonding": 3, "is_polar": true, "nearest_neighbours_Å": {"Si–Se": 2.27, "Ca–Se": 2.84}, "neighbours": {"Ca1": "8 Se (2 at 2.94, 4 at 3.06 and 2 at 3.48 Å) [CaSe₈ triangular dodecahedron]", "Ca2": "7 Se at 2.84 to 3.40 Å [1 more Se at 4.00 Å]", "Si": "4 Se (2 at 2.27, 1 at 2.28 and 1 at 2.29 Å) [SiSe₄ tetrahedron]", "Se1": "1 Si at 2.29 Å and 3 Ca (1 at 2.84 and 2 at 2.94 Å)", "Se2": "1 Si at 2.28 Å and 4 Ca (1 at 3.04, 2 at 3.06 and 1 at 3.21 Å)", "Se3": "1 Si at 2.27 Å and 4 Ca at 2.95 to 3.48 Å"}, "shortest_distances_of_other_pairs_Å": {"Ca–Si": 3.53, "Ca–Ca": 4.0}, "lowest_mixture_of_other_formulas": [{"formula": "CaSe", "space_group": "Fm-3m", "share_of_atoms": 0.571, "formation_energy_eV_per_atom": -2.337, "structure_is_from": "the Materials Project"}, {"formula": "SiSe2", "space_group": "P2_1/c", "share_of_atoms": 0.429, "formation_energy_eV_per_atom": -0.504, "structure_is_by_analogy": true}], "energy_above_that_mixture_meV_per_atom": 26}, "notes_on_the_results": {"notes": ["Through its 8 Se, Ca1 shares faces with 2 Ca, edges with 6 Ca and 2 Si, and corners with 4 Ca and 4 Si. Through its 7 Se, Ca2 shares faces with 2 Ca, edges with 4 Ca and 2 Si, and corners with 6 Ca and 3 Si. Through its 4 Se, Si shares edges with 4 Ca, and corners with 7 Ca.", "Another structure of this formula, one from the Materials Project in space group Pnma, lies 17 meV per atom below the crystal. That structure has a formation energy of −1.543 eV per atom and 27.9 Å³ per atom, and is listed with 28 atoms in its primitive cell. On its own mesh of k-points, that structure's gap is 2.9 eV in r²SCAN+rVV10. The Materials Project or the COD lists a sample in that space group.", "The SiSe₂ in the mixture lies 15 meV per atom below a measured form, which is in space group Ibam (COD 2107125).", "No moments survive from a start with parallel spins.", "The band gap is direct, at the zone-boundary point k = (0, 1, 0). Here k is in the reciprocal axes of the conventional cell."], "on_the_method": {"known_error": "On compounds with a large volume per atom in our tests, it missed measured formation enthalpies by 0.06 eV per atom and volumes by 1.7% on average. Its competing phases and elements may have used any of our builds. Put on one zero, their energies agreed within 0.13 meV per atom in nine of ten, but about one magnetic run in fifty ended in another state."}}, "run_times": {"relaxation_and_ground_state": ["The learned potential PET-MAD, first guess at the structure, which DFT may not use (14 atoms): 19 s on 4 vCPUs (AMD EPYC).", "r²SCAN+rVV10 single point, 2 runs (14 atoms): 23 s (32 k-points, spin-polarised) and 30 s (108 k-points) on 4 vCPUs (AMD EPYC).", "r²SCAN+rVV10 relaxation (14 atoms, 32 k-points, 5 steps): 10 s on 16 vCPUs (AMD EPYC).", "r²SCAN+rVV10 single point with band energies (14 atoms, 32 k-points, bands at 54 k-points): 17 s on 16 vCPUs (AMD EPYC).", "r²SCAN+rVV10 single point with band energies (14 atoms, 32 k-points, bands at 4 k-points): 16 s on 4 vCPUs (AMD EPYC).", "Together these used 13 vCPU-minutes."]}}